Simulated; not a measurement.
{"formula": "Ca2CrPt7P3", "space_group": "I-4m2", "property": "magnetic moments under pressure", "method": {"name": "r²SCAN, from cells of slightly less and more volume with the shape and atoms relaxed, at 0 K", "program": "dft", "known_error": "In our tests of r²SCAN on three strongly magnetic metals, the net moment's fall with pressure was within 12% of the measured one in two of them, but three times too small in YFe₂, and in 29 crystals whose d ln m/d ln V was 1 or more, another meta-GGA found no magnetic order in half, and typically differed by a factor of two in the rest."}, "notes": ["The values leave out spin–orbit coupling.", "The remaining notes are on the crystal's structure and ground state.", "r²SCAN can give a metal moments that are too large, or that the real one lacks, and can choose the wrong order."], "structure": {"cell": {"a": 4.014, "c": 26.99}, "sites": [["Ca", "4e", 0, 0, 0.1659], ["Cr", "2a", 0, 0, 0], ["Pt", "2b", 0, 0, 0.5], ["Pt", "4e", 0, 0, 0.2932], ["Pt", "4f", 0, 0.5, 0.073], ["Pt", "4f", 0, 0.5, 0.5743], ["P", "2c", 0, 0.5, 0.25], ["P", "4e", 0, 0, 0.3776]], "relaxed_in": "r²SCAN", "starting_structure": "a guess, made by putting other elements into another crystal's structure, and relaxing or resizing it with learned potentials"}, "values": {"log_moment_slope_with_log_volume": 0.29, "hydrostatic_bulk_modulus_GPa": 165}, "ground_state": {"method": "r²SCAN", "program": "dft", "energy_above_hull_meV_per_atom": 0, "magnetic_order": "antiferromagnetic"}, "notes_on_the_results": {"notes": ["With 2% less and more volume (steps of 0.02 in ln V), and the shape and atoms relaxed, in the same magnetic order, the pressure changes by +3.46 and −3.13 GPa, which is a bulk modulus of 165 GPa. Each 1% of volume changes a by 0.36% and c by 0.29%.", "The integral of the spin density's size, which is 0.34 μB per atom, changes by −0.59% when squeezed and by +0.58% when stretched, so d ln m/d ln V is 0.29."]}, "run_times": {"this_property": ["r²SCAN relaxation in a fixed cell, 5 runs (26 atoms, 196 k-points, spin-polarised): from 54 s (2 steps) to 2.9 min (3 steps) on 16 vCPUs, summing to 7.0 min."]}}